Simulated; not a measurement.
{"formula": "Li2WO4", "space_group": "R-3", "property": "relaxed structure and ground state", "method": {"name": "PBE0", "program": "dft", "in_general": "The crystal is relaxed with density functional theory in a plane-wave PAW code, using PBE0, a hybrid functional with a quarter of exact exchange, with spin. DFT starts from a learned potential's guess (PET-MAD or PET-OMat) where that lies near the starting structure, and from the starting structure too where the guess goes far. A few collinear magnetic orders are tried wherever a moment survives, and the relaxation keeps the starting symmetry unless such an order lowers it. All this is at 0 K, for perfectly ordered crystals, without zero-point energy, spin–orbit coupling, a Hubbard U or long-range dispersion forces. Here r²SCAN relaxes each crystal first and searches its magnetic orders. PBE0 then relaxes it again on a coarser k-mesh, and its energy is corrected to the usual mesh by the change that r²SCAN shows between the two. In HSE06, where we tested it, that leaves an error of about 2 meV per atom in an insulator, and up to 20 in a metal. Where both functionals give a crystal no moments and a gap of over 0.15 eV, and r²SCAN shows that the coarser mesh displaces its structure, that is corrected in the same way."}, "structure": {"cell": {"a": 14.401, "c": 9.592}, "sites": [["Li", "18f", 0.0177, 0.2107, 0.4136], ["Li", "18f", 0.0218, 0.2139, 0.0852], ["W", "18f", 0.0182, 0.2139, 0.7496], ["O", "18f", 0.0008, 0.327, 0.7481], ["O", "18f", 0.0883, 0.2145, 0.9024], ["O", "18f", 0.086, 0.2122, 0.5961], ["O", "18f", 0.0976, 0.2082, 0.2493]], "relaxed_in": "PBE0", "starting_structure": "a measured one from the Crystallography Open Database", "before_relaxation": {"space_group": "R-3", "cell": {"a": 14.361, "c": 9.602}, "sites": [["Li", "18f", 0.014, 0.205, 0.409], ["Li", "18f", 0.027, 0.214, 0.089], ["W", "18f", 0.0204, 0.2157, 0.7493], ["O", "18f", 0.001, 0.3285, 0.7498], ["O", "18f", 0.0909, 0.2147, 0.9007], ["O", "18f", 0.097, 0.2205, 0.5972], ["O", "18f", 0.0995, 0.2112, 0.25]]}}, "values": {"volume_Å3_per_atom": 13.67, "density_g_per_cm3": 4.54, "formation_energy_eV_per_atom": -2.297, "band_gap_eV": 7.67, "least_direct_gap_eV": 7.73, "magnetic_order": "none"}, "measured": ["Measured at an unlisted temperature: a = 14.361 Å and c = 9.602 Å (Zachariasen and Plettinger, Acta Crystallographica 14, 229, 1961; COD 2310515). The relaxed volume is 0.5% larger. In the measured cell, the relaxed fractional coordinates put every atom within 0.15 Å of its measured place."], "notes_on_the_results": {"notes": ["Relaxed Li₂WO₄: space group R-3, 42 atoms in the primitive cell, 13.67 Å³ per atom, 4.54 g/cm³", "Neighbours: Li1 and Li2 have 4 O at 1.94 to 2.00 Å [LiO₄ tetrahedron, angles 101 to 116°]. W has 4 O (3 at 1.77 and 1 at 1.78 Å) [WO₄ tetrahedron]. O1, O2, O3 and O4 have 1 W at 1.77 to 1.78 Å and 2 Li at 1.94 to 2.00 Å. The shortest Li–Li distance is 3.15 Å and Li–W 3.22 Å.", "Formation energy: −2.297 eV per atom, from bcc Li (space group Im-3m), bcc W (space group Im-3m) and O₂ molecules.", "Magnetism: no moments.", "r²SCAN had relaxed the crystal to 13.49 Å³ per atom.", "Band gap (PBE0): 7.67 eV, indirect, from Γ to a point near the zone-boundary point k = (1, 0, 0). The least direct gap is 7.73 eV, at a point near k = (0.02, 0.87, 0.02). On this structure r²SCAN's gap is 5.76 eV, and its least direct gap is 5.80 eV. Here k is in the reciprocal axes of the conventional cell."]}, "run_times": {"this_calculation": ["The learned potential PET-MAD, first guess at the structure, which DFT may not use (42 atoms): 15 s on 4 vCPUs (AMD EPYC).", "r²SCAN single point, 3 runs (42 atoms): from 7 s (3×3×3 k-mesh, spin-polarised) to 22 s (80 k-points) on 16 vCPUs, summing to 36 s.", "r²SCAN single point (42 atoms, 2×2×2 k-mesh): 7 s on 4 vCPUs (AMD EPYC).", "r²SCAN relaxation (42 atoms, 3×3×3 k-mesh, 5 steps): 12 s on 16 vCPUs (AMD EPYC).", "PBE0 relaxation (42 atoms, 2×2×2 k-mesh, 5 steps): 45 s on 16 vCPUs (AMD EPYC).", "r²SCAN single point with band energies, 3 runs (42 atoms, 3×3×3 k-mesh): from 8 s (bands at 19 k-points) to 37 s (bands at 48 k-points) on 16 vCPUs (AMD EPYC), summing to 57 s.", "PBE0 single point with band energies (42 atoms, 3×3×3 k-mesh, bands at 2 k-points): 48 s on 16 vCPUs (AMD EPYC).", "Together these used 54 vCPU-minutes."]}}